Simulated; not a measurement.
{"stack_from_the_bottom_up": "Cu(111) | 4 atomic planes of ZrN(001) | Cu(111)", "subject": "The electrical resistance and the adhesion of a thin crystalline layer between two conductors, as at the floor of a via in a chip's wiring.", "series": ["Conductors on both sides of 4 atomic planes of ZrN(001) (what changes is the conductor, and with it the match of the lattices)", "Liners between two crystals of Cu(111) (what changes is the liner, which is one sheet, a film of about 1 nm, or a few such films)"], "method": {"structure": "Plane-wave PAW r²SCAN in our DFT code, at 0 K, with a smooth cutoff centred on 510 eV and no spin–orbit coupling. The slab has 214 atoms and 83 Å², with vacuum beyond it and a dipole correction. Its crystals share one plane lattice, at which each bulk was relaxed along the normal. Each lead's outer planes keep that bulk's spacing, and the upper ones move as one block. The rest was relaxed with 10 k-points in the plane and 0.2 eV of Gaussian smearing, without spin.", "search": "The learned potentials PET-MAD-XS and PET-MAD proposed forms, in 360 relaxations and short anneals. Those varied each crystal's translation and twin, and the number of each lead's atoms at its face (by whole formula units), which come from or go to its bulk. 2 of 2 independent searches ended within 0.01 J/m² of PET-MAD's lowest. r²SCAN relaxed 5 forms, and the lowest that kept both leads' crystals whole is given. The faces, their terminations and orientation, and the repeat were chosen, and not searched. The interfaces were kept sharp, so mixing and reaction weren't tried.", "resistance": "Landauer transmission at zero bias between two semi-infinite perfect crystals, from plane-wave PAW DFT in our DFT code, in r²SCAN, PBEsol and LAK (the meta-GGA of Lebeda, Aschebrock and Kümmel), all on one structure. The junction's potential comes from a slab of 364 atoms, with about 15 Å or more of each crystal, k-points that span 38 Å or more, a Gaussian smearing of 0.1 eV and no search for lower electronic states. Each crystal's potential comes from a bulk run of its own. The plane waves fade out smoothly around 510 eV in r²SCAN, 480 eV in PBEsol and 570 eV in LAK. The conductance per area, G, is averaged over the electrons' energies at 300 K, with the atoms at rest, and is summed over 594 inequivalent k-points in r²SCAN, which the program refined. With G₁ and G₂ the perfect crystals' ballistic conductances, the specific resistance is 1/G − (1/G₁ + 1/G₂)/2, a formula that takes the arriving electrons' directions to be randomised. 1 fΩ m² is 10⁻¹⁵ Ω m².", "adhesion": "The work of adhesion parts two materials. A bare lead is left with a perfect, pure face, for which any atoms come from or go to its bulk, and a film stays on its other side. Each half keeps the stack's plane lattice, and was shaken and relaxed by r²SCAN, with no search for reconstructions. The energies are single points with 24 k-points and 0.15 eV of smearing, extrapolated to none, each with a search for lower electronic states, which tries other magnetic orders in r²SCAN only. PBEsol and RPBE use r²SCAN's structures, scaled evenly to their own mean volume of the two leads."}, "checks_and_errors": {"resistance": "This method missed its lab check. On sharp joins of 27 pairs of elemental metals, the main method differed from the resistances measured in cold, mostly sputtered multilayers by a factor of 1.8 on average, with 16 too high, and several off by over threefold. A magnet counted by a quarter of the sum of its two spins' resistances. Without the 4 pairs that mix most in those samples the mean factor was 1.6. Where two pairs' measurements differ by over 75%, it ordered them rightly 83% of the time. Through a layer of h-BN it was many orders of magnitude under the one measurement, whose transferred sheet may not have been in clean contact. We found no usable measurement for a conducting liner, a residue or a compound's join. As a second code, SIESTA with TBtrans repeated 88 of our smaller junctions in PBEsol, on the same structures and by the same formula. Of those, 53 had a liner or residue, and 81 were drawn at random. It gave no result on 2 more. It hadn't finished 2 more. Our DFT code's whole resistance differed from SIESTA's by a median 1.9%, and by at most 17%.", "adhesion": "Works of adhesion missed our lab check, on 12 similar pairs, nearly all with Cu. Clean cells at 0 K differed from the measurements, most of which were made hot, by 99% of their size on average (10 too high).", "our_tests_of_these_stacks": "In 12 stacks, longer leads with refined k-points moved the resistance by under 4%, but by 9% through graphene. In eight, denser k-points moved the work by under 1%. Relaxing 4 Å more of each lead moved the work by up to 3%, and the resistance by up to 4% in six joins and by 5, 9 and 21% through three crystalline films. In 11 such stacks drawn at random, a search of twice the effort from another seed found a form over 0.01 J/m² lower once, by 0.08 J/m². The match matters more: Mo(001) | TiN(001) | Mo(001) had about three times the resistance and twice the adhesion with Mo[100] along TiN[110], atom for atom, as with their cube axes aligned, at 8:9 cells.", "limits": "The film has no vacancies or grain boundaries, and its atoms are at rest, so it lacks a real film's own resistivity, and its resistance needn't rise with its thickness. A real liner is often amorphous, off its formula or oxidised. A small repeat has no widely spaced misfit dislocations, and fixes the crystals' orientation and strain."}, "layers_in_r²SCAN": {"lower Cu": {"crystal": "fcc", "surface_cells": 15, "principal_strains_in_the_plane_percent": [0.9, -0.4], "strain_along_the_normal_percent": -0.2}, "ZrN": {"crystal": "rock salt", "surface_cells": 8, "principal_strains_in_the_plane_percent": [0.9, -1.7], "height_from_its_lowest_atom_to_its_highest_A": 7.16, "mean_and_largest_distance_of_an_atom_from_its_crystal's_site_A": [0.08, 0.15], "least_angle_between_its_closest_rows_of_metal_atoms_and_those_of_the_crystal_below_deg": 0}, "upper Cu": {"crystal": "fcc", "surface_cells": 15, "principal_strains_in_the_plane_percent": [0.9, -0.4], "strain_along_the_normal_percent": -0.2, "least_angle_between_its_closest_rows_of_metal_atoms_and_those_of_the_crystal_below_deg": 0, "orientation": "the lower lead's"}, "atoms_added_to_the_lower_and_the_upper_lead's_perfect_face": [0, 0]}, "resistance": {"by_method": {"r²SCAN": {"specific_resistance_fOhm_m2": 3.29, "conductance_per_fOhm_m2": 0.2389, "perfect_crystal's_ballistic_conductance_per_fOhm_m2": 1.12, "percent_of_channels_reflected": 78.6, "program's_estimate_of_the_k_sum's_error_in_the_conductance_percent": 0.8}, "PBEsol": {"specific_resistance_fOhm_m2": 2.93, "conductance_per_fOhm_m2": 0.2612, "perfect_crystal's_ballistic_conductance_per_fOhm_m2": 1.11, "percent_of_channels_reflected": 76.6, "program's_estimate_of_the_k_sum's_error_in_the_conductance_percent": 0.8}, "LAK": {"specific_resistance_fOhm_m2": 3.41, "conductance_per_fOhm_m2": 0.2322, "perfect_crystal's_ballistic_conductance_per_fOhm_m2": 1.12, "percent_of_channels_reflected": 79.2, "program's_estimate_of_the_k_sum's_error_in_the_conductance_percent": 0.8}}, "range_across_methods_as_percent_of_their_mean": 14.9, "what_it_adds_to_a_via_of_10_by_10_nm_in_r²SCAN_ohm": 32.9}, "adhesion": {"lower Cu | ZrN": {"work_of_adhesion_J_m2": {"r²SCAN": 1.67, "PBEsol": 1.65, "RPBE": 1.0}, "work_functions_of_the_parted_faces_in_r²SCAN_eV": {"lower half": 4.84, "upper half": 2.1}}, "ZrN | upper Cu": {"work_of_adhesion_J_m2": {"r²SCAN": 1.67, "PBEsol": 1.65, "RPBE": 1.0}, "work_functions_of_the_parted_faces_in_r²SCAN_eV": {"lower half": 2.1, "upper half": 4.84}}}, "other_low_forms": [{"r²SCAN_energy_over_the_given_form_J_m2": 0.004, "r²SCAN_specific_resistance_fOhm_m2": 3.24}], "bonds_and_charges_in_r²SCAN": {"lower Cu | ZrN": {"spacing_of_the_two_first_layers_A": 2.67, "their_ranges_of_heights_A": [0.54, 0.23], "pairs_of_the_two_materials": {"Cu-N": {"shortest_A": 2.36, "within_2.44_A": {"per_nm2": 2.4, "mean_A": 2.36}}, "Cu-Zr": {"shortest_A": 2.73, "within_3.32_A": {"per_nm2": 31.2, "mean_A": 3.04}}}, "atoms_at_the_interface": {"lower Cu": {"Cu": {"atoms": 15, "mean_bader_charge_e": -0.16}}, "ZrN": {"Zr": {"atoms": 8, "mean_bader_charge_e": 2.08}, "N": {"atoms": 8, "mean_bader_charge_e": -1.83}}}}, "ZrN | upper Cu": {"spacing_of_the_two_first_layers_A": 2.69, "their_ranges_of_heights_A": [0.26, 0.39], "pairs_of_the_two_materials": {"N-Cu": {"shortest_A": 2.56}, "Zr-Cu": {"shortest_A": 2.7, "within_3.32_A": {"per_nm2": 21.6, "mean_A": 2.94}}}, "atoms_at_the_interface": {"ZrN": {"Zr": {"atoms": 8, "mean_bader_charge_e": 2.08}, "N": {"atoms": 8, "mean_bader_charge_e": -1.83}}, "upper Cu": {"Cu": {"atoms": 15, "mean_bader_charge_e": -0.16}}}}, "the leads' deeper relaxed planes": {"lower Cu": {"Cu": {"atoms": 30, "mean_bader_charge_e": 0.0}}, "upper Cu": {"Cu": {"atoms": 30, "mean_bader_charge_e": 0.01}}}, "net_bader_charge_e_per_nm2": {"lower Cu": -2.7, "ZrN": 5.5, "upper Cu": -2.8}}, "structure": {"about": "The relaxed slab. Its first 30 atoms and its next 30 are perfect crystal, which the lower and the upper lead continue.", "cell_A": [[9.1349, 0.0, 0.0], [0.2338, 9.1304, 0.0], [0.0, 0.0, 42.0]], "atoms_A": [["Cu", 7.606, 5.637, 8.561], ["Cu", 8.278, 8.072, 8.561], ["Cu", 8.715, 1.377, 8.561], ["Cu", 0.252, 3.811, 8.561], ["Cu", 0.923, 6.246, 8.561], ["Cu", 1.594, 8.681, 8.561], ["Cu", 2.032, 1.985, 8.561], ["Cu", 2.703, 4.42, 8.561], ["Cu", 3.374, 6.855, 8.561], ["Cu", 3.812, 0.159, 8.561], ["Cu", 4.483, 2.594, 8.561], ["Cu", 5.155, 5.029, 8.561], ["Cu", 5.826, 7.464, 8.561], ["Cu", 6.264, 0.768, 8.561], ["Cu", 6.935, 3.203, 8.561], ["Cu", 7.224, 7.047, 6.5], ["Cu", 7.662, 0.351, 6.5], ["Cu", 8.333, 2.786, 6.5], ["Cu", 9.004, 5.221, 6.5], ["Cu", 0.541, 7.656, 6.5], ["Cu", 0.978, 0.96, 6.5], ["Cu", 1.65, 3.395, 6.5], ["Cu", 2.321, 5.829, 6.5], ["Cu", 2.992, 8.264, 6.5], ["Cu", 3.43, 1.569, 6.5], ["Cu", 4.101, 4.003, 6.5], ["Cu", 4.773, 6.438, 6.5], ["Cu", 5.444, 8.873, 6.5], ["Cu", 5.881, 2.177, 6.5], ["Cu", 6.553, 4.612, 6.5], ["Cu", 2.465, 7.743, 33.189], ["Cu", 2.903, 1.047, 33.189], ["Cu", 3.574, 3.482, 33.189], ["Cu", 4.246, 5.917, 33.189], ["Cu", 4.917, 8.352, 33.189], ["Cu", 5.354, 1.656, 33.189], ["Cu", 6.026, 4.091, 33.189], ["Cu", 6.697, 6.525, 33.189], ["Cu", 7.368, 8.96, 33.189], ["Cu", 7.806, 2.265, 33.189], ["Cu", 8.477, 4.699, 33.189], ["Cu", 9.149, 7.134, 33.189], ["Cu", 0.451, 0.438, 33.189], ["Cu", 1.123, 2.873, 33.189], ["Cu", 1.794, 5.308, 33.189], ["Cu", 2.847, 6.333, 35.25], ["Cu", 3.519, 8.768, 35.25], ["Cu", 3.956, 2.073, 35.25], ["Cu", 4.628, 4.507, 35.25], ["Cu", 5.299, 6.942, 35.25], ["Cu", 5.737, 0.247, 35.25], ["Cu", 6.408, 2.681, 35.25], ["Cu", 7.079, 5.116, 35.25], ["Cu", 7.751, 7.551, 35.25], ["Cu", 8.188, 0.855, 35.25], ["Cu", 8.859, 3.29, 35.25], ["Cu", 0.396, 5.725, 35.25], ["Cu", 1.067, 8.16, 35.25], ["Cu", 1.505, 1.464, 35.25], ["Cu", 2.176, 3.899, 35.25], ["Cu", 8.758, 1.39, 14.718], ["Cu", 0.326, 3.821, 14.789], ["Cu", 0.972, 6.277, 14.678], ["Cu", 1.62, 8.712, 14.719], ["Cu", 2.087, 2.028, 14.715], ["Cu", 2.78, 4.477, 14.759], ["Cu", 3.424, 6.912, 14.643], ["Cu", 3.835, 0.222, 14.788], ["Cu", 4.553, 2.658, 14.758], ["Cu", 5.25, 5.11, 14.605], ["Cu", 5.831, 7.534, 15.142], ["Cu", 6.307, 0.805, 14.679], ["Cu", 7.004, 3.239, 14.643], ["Cu", 7.689, 5.628, 15.147], ["Cu", 8.3, 8.083, 14.651], ["Cu", 8.39, 2.801, 12.653], ["Cu", 8.998, 5.239, 12.729], ["Cu", 0.568, 7.682, 12.634], ["Cu", 1.019, 0.992, 12.663], ["Cu", 1.683, 3.433, 12.671], ["Cu", 2.351, 5.855, 12.644], ["Cu", 3.017, 8.313, 12.653], ["Cu", 3.476, 1.594, 12.67], ["Cu", 4.137, 4.031, 12.661], ["Cu", 4.799, 6.479, 12.635], ["Cu", 5.469, 8.86, 12.727], ["Cu", 5.915, 2.198, 12.645], ["Cu", 6.603, 4.628, 12.635], ["Cu", 7.204, 7.021, 12.785], ["Cu", 7.696, 0.37, 12.634], ["Cu", 7.991, 4.217, 10.608], ["Cu", 8.638, 6.653, 10.643], ["Cu", 9.331, 9.096, 10.596], ["Cu", 0.637, 2.395, 10.608], ["Cu", 1.287, 4.838, 10.622], ["Cu", 1.972, 7.269, 10.599], ["Cu", 2.41, 0.577, 10.608], ["Cu", 3.083, 3.007, 10.613], ["Cu", 3.751, 5.44, 10.603], ["Cu", 4.419, 7.881, 10.608], ["Cu", 4.868, 1.166, 10.621], ["Cu", 5.533, 3.612, 10.603], ["Cu", 6.204, 6.048, 10.612], ["Cu", 6.871, 8.465, 10.643], ["Cu", 7.317, 1.787, 10.599], ["Zr", 5.507, 5.361, 17.306], ["Zr", 7.758, 3.082, 17.323], ["Zr", 0.849, 0.823, 17.36], ["Zr", 3.287, 7.671, 17.321], ["Zr", 3.171, 3.085, 17.362], ["Zr", 5.401, 0.827, 17.338], ["Zr", 7.886, 7.684, 17.338], ["Zr", 0.967, 5.371, 17.337], ["N", 5.456, 3.093, 17.534], ["N", 7.698, 0.824, 17.541], ["N", 1.027, 7.667, 17.54], ["N", 3.235, 5.37, 17.533], ["N", 3.131, 0.802, 17.528], ["N", 5.594, 7.654, 17.494], ["N", 7.802, 5.392, 17.494], ["N", 0.888, 3.105, 17.528], ["Zr", 5.464, 3.097, 19.734], ["Zr", 7.69, 0.817, 19.737], ["Zr", 1.02, 7.659, 19.736], ["Zr", 3.24, 5.378, 19.734], ["Zr", 3.125, 0.807, 19.731], ["Zr", 5.581, 7.655, 19.715], ["Zr", 7.802, 5.379, 19.715], ["Zr", 0.893, 3.099, 19.73], ["N", 5.406, 0.81, 19.614], ["N", 7.866, 7.662, 19.61], ["N", 0.952, 5.377, 19.614], ["N", 3.177, 3.091, 19.627], ["N", 3.302, 7.66, 19.61], ["N", 5.522, 5.377, 19.601], ["N", 7.747, 3.099, 19.611], ["N", 0.841, 0.816, 19.628], ["Zr", 5.396, 0.816, 22.014], ["Zr", 7.862, 7.659, 22.01], ["Zr", 0.957, 5.366, 22.014], ["Zr", 3.175, 3.089, 22.02], ["Zr", 3.297, 7.669, 22.014], ["Zr", 5.524, 5.377, 22.011], ["Zr", 7.755, 3.093, 22.015], ["Zr", 0.844, 0.819, 22.02], ["N", 5.58, 7.66, 22.112], ["N", 7.807, 5.377, 22.112], ["N", 0.898, 3.094, 22.143], ["N", 3.12, 0.813, 22.143], ["N", 3.242, 5.38, 22.128], ["N", 5.466, 3.098, 22.129], ["N", 7.686, 0.809, 22.128], ["N", 1.01, 7.656, 22.127], ["Zr", 5.587, 7.652, 24.406], ["Zr", 7.799, 5.387, 24.408], ["Zr", 0.887, 3.103, 24.466], ["Zr", 3.129, 0.801, 24.465], ["Zr", 3.245, 5.387, 24.385], ["Zr", 5.472, 3.102, 24.387], ["Zr", 7.68, 0.803, 24.381], ["Zr", 1.006, 7.651, 24.38], ["N", 5.532, 5.385, 24.206], ["N", 7.754, 3.086, 24.216], ["N", 0.827, 0.804, 24.231], ["N", 3.29, 7.668, 24.215], ["N", 3.186, 3.1, 24.237], ["N", 5.394, 0.822, 24.216], ["N", 7.856, 7.653, 24.206], ["N", 0.963, 5.366, 24.216], ["Cu", 1.064, 2.846, 27.148], ["Cu", 1.722, 5.281, 26.926], ["Cu", 2.445, 7.711, 26.944], ["Cu", 2.863, 1.002, 27.147], ["Cu", 3.496, 3.417, 26.761], ["Cu", 4.189, 5.861, 27.054], ["Cu", 4.887, 8.3, 27.087], ["Cu", 5.314, 1.598, 26.931], ["Cu", 5.957, 4.049, 27.052], ["Cu", 6.648, 6.49, 27.053], ["Cu", 7.341, 8.93, 27.039], ["Cu", 7.762, 2.259, 26.936], ["Cu", 8.413, 4.683, 27.09], ["Cu", 9.105, 7.12, 27.037], ["Cu", 0.439, 0.438, 26.798], ["Cu", 1.464, 1.432, 29.123], ["Cu", 2.169, 3.89, 29.053], ["Cu", 2.797, 6.319, 29.061], ["Cu", 3.486, 8.726, 29.12], ["Cu", 3.941, 2.073, 29.055], ["Cu", 4.583, 4.471, 29.079], ["Cu", 5.259, 6.901, 29.109], ["Cu", 5.708, 0.229, 29.091], ["Cu", 6.385, 2.64, 29.059], ["Cu", 7.028, 5.086, 29.11], ["Cu", 7.717, 7.526, 29.107], ["Cu", 8.183, 0.839, 29.019], ["Cu", 8.808, 3.267, 29.12], ["Cu", 0.371, 5.704, 29.09], ["Cu", 1.042, 8.162, 29.021], ["Cu", 1.85, 0.023, 31.149], ["Cu", 2.529, 2.467, 31.127], ["Cu", 3.192, 4.903, 31.133], ["Cu", 3.864, 7.325, 31.149], ["Cu", 4.303, 0.642, 31.136], ["Cu", 4.983, 3.067, 31.132], ["Cu", 5.641, 5.5, 31.149], ["Cu", 6.313, 7.939, 31.147], ["Cu", 6.769, 1.241, 31.124], ["Cu", 7.42, 3.677, 31.149], ["Cu", 8.098, 6.109, 31.147], ["Cu", 8.776, 8.556, 31.117], ["Cu", 0.068, 1.851, 31.149], ["Cu", 0.75, 4.287, 31.135], ["Cu", 1.412, 6.736, 31.125]]}, "run_times": ["r²SCAN relaxation of a bulk crystal, in our DFT code (1 atoms): 4 s on 8 vCPUs (AMD EPYC).", "r²SCAN relaxation of a bulk crystal, in our DFT code (2 atoms): 6 s on 16 vCPUs (AMD EPYC).", "r²SCAN relaxation of the bulk crystals on their common plane lattice, in our DFT code (1 atoms): 90 s on 16 vCPUs (AMD EPYC).", "search for the stack's forms with the learned potentials PET-MAD-XS and PET-MAD, 2 runs (214 atoms): 1,236 to 1,473 s each on 16 vCPUs (AMD EPYC).", "r²SCAN relaxation of the stack, in our DFT code, 5 runs (213 to 215 atoms): 1,062 to 3,464 s each on 32 vCPUs (AMD EPYC, AMD EPYC 9755, Intel Xeon).", "r²SCAN single point of a strained bulk crystal, in our DFT code (1 atoms): 148 s on 16 vCPUs (Intel Xeon).", "r²SCAN single point, in our DFT code, 4 runs (75 to 214 atoms): 42 to 133 s each on one H100.", "r²SCAN relaxation of one of the parted halves, in our DFT code, 2 runs (75 atoms): 117 to 120 s each on 16 vCPUs (AMD EPYC).", "r²SCAN single point, in our DFT code, in which at least one calculation stopped for want of memory, 2 runs: 474 to 936 s each on 16 vCPUs (AMD EPYC, Intel Xeon).", "r²SCAN single point, in our DFT code, 2 runs (75 to 139 atoms): 456 to 963 s each on 32 vCPUs (AMD EPYC).", "PBEsol relaxation of a bulk crystal, in our DFT code (1 atoms): 6 s on 8 vCPUs (AMD EPYC).", "PBEsol single point, in our DFT code, 2 runs (75 atoms): 654 to 1,360 s each on 16 vCPUs (AMD EPYC, Intel Xeon).", "RPBE relaxation of a bulk crystal, in our DFT code (1 atoms): 6 s on 8 vCPUs (AMD EPYC).", "RPBE single point, in our DFT code, in which at least one calculation stopped for want of memory, 2 runs: 154 to 155 s each on 16 vCPUs (AMD EPYC).", "RPBE single point, in our DFT code, 2 runs (75 to 139 atoms): 308 to 1,250 s each on 32 vCPUs (AMD EPYC, Intel Xeon).", "r²SCAN relaxation of one of the parted halves, in our DFT code (139 atoms): 367 s on 32 vCPUs (AMD EPYC).", "PBEsol single point, in our DFT code (139 atoms): 566 s on 32 vCPUs (AMD EPYC).", "PBEsol single point, in our DFT code, 2 runs (139 to 214 atoms): 63 to 79 s each on one H100.", "RPBE single point, in our DFT code, 3 runs (75 to 214 atoms): 42 to 73 s each on one H100.", "r²SCAN relaxation of one of the parted halves, in our DFT code (139 atoms): 32 s on one H100.", "r²SCAN transmission in our DFT code, 4 runs (364 atoms): 182 to 797 s each on one H100.", "PBEsol transmission in our DFT code, 2 runs (364 atoms): 168 to 642 s each on one H100.", "LAK transmission in our DFT code, 2 runs (364 atoms): 257 to 2,210 s each on one H100."]}